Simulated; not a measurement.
{"step": "O–H → H on another O, sought towards the channel's middle, in a cell of charge +1", "site": "one of the stack's own O atoms", "place": "4.0 Å into the amorphous InGaZnO₄ from interface 1, amorphous InGaZnO₄ under amorphous HfO₂", "stack": "amorphous HfO₂ on amorphous InGaZnO₄", "series": ["a proton's hop in amorphous InGaZnO₄, towards the channel's middle, in a stack of amorphous HfO₂ on amorphous InGaZnO₄, by its depth at interface 1, amorphous InGaZnO₄ under amorphous HfO₂"], "model": "The clean cell has 260 atoms and is 11.0 × 11.0 Å in the plane. It repeats 14 Å of amorphous InGaZnO₄ and 12 Å of amorphous HfO₂, with no vacuum. The periodic stack has 14 Å of amorphous InGaZnO₄ and 12 Å of amorphous HfO₂, with two abrupt interfaces and no hydrogen. Both glasses were melted and quenched together, with walls to keep their cations from mixing, on the learned potential NEP89, and then annealed on the learned potential PET-MAD, while a restraint kept the layers from polarising along the normal. This one was chosen from 8 that r²SCAN relaxed, by their energies, gaps, built-in fields and odd coordinations. r²SCAN aged it by keeping whichever of 280 local disturbances lowered it, and relaxed its atoms and its period at a fixed area. It is one model of many possible local structures.", "method": "Plane-wave PAW DFT in our DFT code, with waves that fade out about a cutoff of 510 eV and end at 561, the one k-point (¼, ¼, ¼) and 0.01 eV of Gaussian smearing. A model of springs sketched routes for this step, with its possible partners and the sides from which they meet. A learned potential followed those, and proposed 2 routes. The meta-GGA r²SCAN took a single point at each one's top, and relaxed the ends of each, with all atoms free in a fixed lattice. It ran a climbing-image nudged elastic band of five inner images on 2 of them, and the one with about the lowest top is given, with a preference for the named bonds and for low ends. The screened hybrid HSE06 then relaxed that route's ends and band again. The values in the double range-separated hybrid HISS are single points on HSE06's structures. A charge's periodic images are removed by this study's own solution of Komsa and Pasquarello's model for layered dielectrics. A band edge is the bulk's in the same functional, lined up by the potential in its layer. Every functional's start, top and end were solved with a search for lower electronic states. This is one step at one site of one model, and another mechanism can be lower. The energies have no vibrations, tunnelling or temperature.", "known_errors": "Against 10 measured activation energies of H₂'s reaction with dangling bonds and of the H's loss, with zero-point terms, HSE06 was 0.35 eV off on average (16% of their size). That missed our marks, but beat predicting no change between like cases. The others' mean misses were: HISS 0.36 eV (17%), r²SCAN 0.39 eV (18%). At the Si and Ge of a channel, its barriers counted from H₂ in the gas were on average 0.33 eV too low (21%), and its energies to free an H atom 0.48 eV too high (18%). Some of the measured barriers count from H₂ dissolved in the oxide, which could move that first error by 0.1 eV (6%) either way. Those are all in Si, SiGe, SiC or SiO₂, and no other material's, passivant's or step's energy was checked. In 162 cases drawn at random, a wider search from another seed found a top over 0.1 eV lower in r²SCAN for 11, by up to 1.05 eV (65% of its barrier). In 124 cases, VASP's r²SCAN barrier on the same structures differed by 0.01 eV on average (0.9%).", "notes": ["In HSE06 the program warned that an end may lie above its minimum, which would make the barrier from it too low.", "In HSE06 and r²SCAN an atom over 5 Å away moves by over 0.4 Å between the ends, so the energies may include a change in the stack itself.", "In HSE06 the path dips at least 0.16 eV under its start on that side of the top, so the barrier from that dip is higher.", "In r²SCAN the start lies under 0.03 eV below the top, and so is hardly a minimum.", "In r²SCAN another route's start, with the reactants placed otherwise, lies 0.18 eV under this one's, so the barrier from there is that much higher.", "The two paths differ in whether In33–O251, Zn51–O104, Zn60–O213, O136–Hf146, Hf170–O232, Ga3–O249, In21–O227, In26–O251, In29–O121, Zn51–O95 and O136–Hf171 change, so some of the functionals' spread may come from that.", "HSE06's start relaxed to another structure than r²SCAN's, with an atom over 0.7 Å away, so their reaction energies and the barriers from there can't be compared.", "An H lies between its bonds at only one of HSE06's and r²SCAN's tops. So r²SCAN's zero-point terms may not suit the hybrids' barriers, and neither the hybrids' rates nor an isotope ratio is given."], "conventions": "The reaction energy is the end's less the start's. Each is this route's own local minimum, with the reactants or the products side by side, and their lowest form can lie well under it. Atoms keep their numbers in the clean stack, but for added ones and the site's own H, which follow those, and z runs across the layers. Each near atom is given in one periodic image, so a bond may cross the cell's edge. An IAO charge is an atom's charge in our DFT code's intrinsic atomic orbitals. This thin cell's gap is wider than the bulk's, so it can hold a carrier on atoms that it would leave in a thick layer.", "bonds_in_HSE06": {"broken": ["Ga19–O121", "In33–O251", "Zn41–O191", "Zn51–O104", "Zn56–O260", "Zn60–O213", "O136–Hf146", "Hf170–O232", "O250–H261"], "formed": ["Ga3–O249", "Ga19–O250", "In21–O227", "In26–O251", "In29–O121", "Zn51–O95", "O136–Hf171", "O260–H261"]}, "barrier_eV": {"HSE06": 0.1, "HISS": 0.2, "r²SCAN": 0.0}, "reverse_barrier_eV": {"HSE06": 0.42, "HISS": 0.34, "r²SCAN": 0.7}, "reaction_energy_eV": {"HSE06": -0.31, "HISS": -0.14, "r²SCAN": -0.7}, "agreement_of_the_functionals": "The hybrids' path and the others' join different structures, so their values can't be compared.", "paths": {"HSE06": {"distance_along_it_angstrom": [0.0, 0.78, 1.6, 2.48, 3.59, 4.43, 5.73], "uncorrected_energy_eV": [0.0, -0.16, -0.12, 0.1, -0.02, -0.03, -0.32], "lengths_angstrom": {"Ga3–O249": [2.8, 2.89, 2.8, 2.69, 2.24, 2.21, 2.22], "Ga19–O121": [1.93, 1.96, 1.96, 2.01, 2.17, 2.3, 2.36], "Ga19–O250": [3.54, 3.39, 3.23, 2.35, 2.0, 1.96, 1.93], "In21–O227": [2.6, 2.54, 2.46, 2.42, 2.37, 2.31, 2.25], "In26–O251": [3.76, 3.73, 3.66, 3.52, 3.4, 3.19, 2.21], "In29–O121": [2.86, 2.62, 2.61, 2.44, 2.31, 2.23, 2.18], "In33–O251": [2.17, 2.19, 2.2, 2.22, 2.23, 2.37, 3.49], "Zn41–O191": [2.26, 2.24, 2.26, 2.31, 2.51, 2.59, 2.65], "Zn51–O95": [2.7, 2.65, 2.68, 2.81, 2.78, 2.36, 2.22], "Zn51–O104": [2.02, 2.04, 2.05, 2.14, 2.36, 2.95, 3.34], "Zn56–O260": [2.19, 2.55, 2.57, 2.6, 2.88, 2.92, 2.96], "Zn60–O213": [2.12, 2.1, 2.08, 2.08, 2.08, 2.11, 2.44], "O136–Hf146": [2.46, 2.51, 2.9, 2.95, 3.02, 3.08, 3.14], "O136–Hf171": [2.92, 2.86, 2.49, 2.44, 2.39, 2.37, 2.36], "Hf170–O232": [2.37, 2.39, 2.53, 2.58, 2.67, 2.82, 3.02], "O250–H261": [1.04, 1.64, 1.69, 2.32, 2.78, 2.71, 2.65], "O260–H261": [1.5, 1.0, 1.0, 0.97, 0.98, 0.98, 0.99]}}, "r²SCAN": {"distance_along_it_angstrom": [0.0, 0.12, 0.66, 1.16, 1.73, 2.26, 2.79], "uncorrected_energy_eV": [0.0, 0.0, -0.21, -0.3, -0.56, -0.65, -0.69], "lengths_angstrom": {"Ga19–O121": [2.03, 2.03, 2.03, 2.06, 2.18, 2.28, 2.34], "Ga19–O250": [3.33, 3.35, 3.02, 2.5, 2.01, 1.96, 1.93], "Zn41–O191": [2.23, 2.23, 2.23, 2.25, 2.31, 2.41, 2.55], "Zn56–O260": [2.24, 2.3, 2.52, 2.6, 2.63, 2.76, 2.96], "O250–H261": [1.06, 1.11, 1.68, 1.98, 2.29, 2.4, 2.62], "O260–H261": [1.46, 1.36, 1.0, 0.98, 0.97, 0.97, 0.99]}}}, "hydrogen's_vibrations_in_r²SCAN": {"moving_atoms_with_all_others_held": ["H261"], "harmonic_modes_per_cm": {"start": [1065, 1449, 1939], "top": [940, 1391, 1502], "end": [782, 1220, 3161]}, "note": "The top's unstable mode needs atoms that are held here, so it isn't among these, and the top's zero-point term keeps a mode too many.", "zero_point_energy_to_add_eV": {"barrier": {"H": -0.038, "D": -0.027}, "reverse_barrier": {"H": -0.082, "D": -0.058}, "reaction_energy": {"H": 0.044, "D": 0.031}}}, "rates": {"about": "Estimates as (kT/h) exp(−barrier/kT), with any zero-point term above, and with no entropy or tunnelling. They are for atoms that already lie as at that end, so the supply of a reactant isn't in them. A barrier under 0.15 eV has none, nor has a path with no top between its ends, or an end that is held or that lies over a dip. The isotope ratio is from the harmonic partition functions of the modes above. An error of 0.1 eV is a factor of 18 at 125 °C, and of 6 at 400 °C.", "reverse at 125 °C": {"log10_per_second": {"r²SCAN": 5.1}}, "reverse at 400 °C": {"log10_per_second": {"r²SCAN": 8.5}}}, "electrons_in_HSE06": {"gap of amorphous InGaZnO₄, eV": 2.62, "start": {"iao_charges": {"H261": 0.36, "O250": -0.73, "O260": -1.06}}, "top": {"iao_charges": {"H261": 0.36, "O250": -0.79, "O260": -0.88}}, "end": {"iao_charges": {"H261": 0.36, "O250": -0.77, "O260": -0.89}}}, "ends_in_HSE06": {"start": [{"atom": "H261", "bonds_angstrom": {"O250": 1.038}}, {"atom": "O250", "bonds_angstrom": {"H261": 1.038, "Ga9": 1.847, "Ga5": 1.925}, "bond_angles_degrees": [97.9, 99.0, 128.0]}, {"atom": "O260", "bonds_angstrom": {"Ga16": 1.845, "Zn42": 1.998, "Zn56": 2.193}, "bond_angles_degrees": [88.5, 129.1, 131.6]}], "end": [{"atom": "H261", "bonds_angstrom": {"O260": 0.985}}, {"atom": "O250", "bonds_angstrom": {"Ga9": 1.833, "Ga5": 1.924, "Ga19": 1.927}, "bond_angles_degrees": [114.6, 115.5, 120.4]}, {"atom": "O260", "bonds_angstrom": {"H261": 0.985, "Ga16": 1.897, "Zn42": 2.08}, "bond_angles_degrees": [88.5, 100.0, 138.2]}]}, "near_atoms_in_HSE06_angstrom": {"start": {"H261": [0.14, 0.35, 0.27], "O260": [-0.68, -0.25, -0.83], "Ga16": [0.41, 0.42, -2.16], "O250": [0.63, 0.81, 1.06], "Zn42": [-0.81, -2.11, -0.13], "Ga5": [0.5, -0.62, 2.33], "O105": [1.87, -1.44, 1.12], "Ga9": [-0.28, 2.42, 1.05], "O122": [2.09, 0.89, -1.4], "O83": [-2.04, 1.87, 0.65], "O249": [-0.52, -2.1, 1.84], "Zn47": [2.81, -0.62, -0.39], "Zn56": [-2.22, 1.19, -1.46], "O218": [-1.09, 0.37, 2.99], "O65": [0.44, 3.17, -0.5], "O118": [-0.6, 1.81, -2.76], "Ga20": [-2.57, 0.61, 1.92], "O101": [0.72, -3.23, -0.72], "Ga17": [2.17, 2.53, -0.56], "O123": [1.13, -0.79, -3.27], "Ga3": [1.8, -3.29, 0.81], "O253": [-3.64, -0.14, -1.73], "O191": [1.99, -0.81, 3.63], "O121": [2.68, 2.92, 1.17], "O132": [-0.31, 3.76, 2.22], "In26": [3.71, -1.42, 2.37], "Ga19": [2.69, 2.83, 3.11], "O95": [3.58, -3.33, 1.53], "O76": [1.76, 1.97, 4.39], "In29": [5.17, 1.5, 1.26], "O251": [4.42, 2.21, 3.06], "Zn41": [2.86, 0.62, 5.15], "O104": [2.62, 4.64, 3.5], "O227": [-5.45, -1.32, 3.34], "In21": [-4.83, 0.89, 4.56], "Zn51": [3.89, -4.81, 3.78], "In33": [-5.21, 3.87, 3.29], "Zn60": [-3.14, 3.23, 5.93], "O213": [-5.09, 2.91, 5.15], "O136": [1.22, 3.04, 7.86], "Hf171": [-1.43, 2.09, 8.61], "Hf146": [3.07, 1.56, 8.53], "Hf170": [-3.28, 4.76, 8.62], "O232": [-1.57, 5.32, 10.18]}, "top, those over 0.1 Å from the start": {"H261": [0.0, 0.0, 0.0], "O260": [-0.52, -0.33, -0.74], "O250": [1.05, 1.21, 1.67], "Zn42": [-0.85, -2.27, 0.01], "Ga5": [0.58, -0.47, 2.38], "O105": [1.86, -1.32, 1.09], "O249": [-0.41, -2.05, 1.91], "Zn56": [-2.35, 1.34, -1.51], "O218": [-1.16, 0.4, 2.92], "O118": [-0.7, 1.77, -2.69], "Ga20": [-2.65, 0.66, 1.88], "O121": [2.96, 2.94, 1.01], "O132": [-0.44, 3.84, 2.15], "In26": [3.74, -1.33, 2.34], "Ga19": [2.47, 2.6, 2.93], "In29": [5.01, 1.62, 1.18], "O251": [4.27, 2.08, 3.07], "O104": [2.51, 4.47, 3.34], "In21": [-4.91, 0.81, 4.47], "Zn51": [3.8, -4.88, 3.8], "In33": [-5.34, 3.8, 3.29], "Zn60": [-3.26, 3.16, 5.9], "O213": [-5.17, 2.84, 5.13], "O136": [0.85, 3.1, 7.86], "Hf171": [-1.27, 2.12, 8.54], "Hf146": [3.19, 1.44, 8.58], "Hf170": [-3.42, 4.64, 8.56]}, "end, those over 0.1 Å from the start": {"H261": [0.52, -0.52, -0.04], "O260": [-0.3, -0.4, -0.57], "O250": [0.99, 1.29, 1.83], "Zn42": [-0.9, -2.3, 0.02], "Ga5": [0.5, -0.48, 2.41], "O105": [1.83, -1.14, 0.99], "O122": [2.15, 0.9, -1.5], "O83": [-2.01, 1.85, 0.54], "O249": [-0.21, -2.25, 1.95], "Zn47": [3.0, -0.61, -0.48], "Zn56": [-2.43, 1.4, -1.56], "O218": [-1.25, 0.29, 2.88], "O65": [0.51, 3.09, -0.53], "O118": [-0.74, 1.71, -2.65], "Ga20": [-2.72, 0.72, 1.85], "O101": [0.73, -3.2, -0.61], "Ga17": [2.27, 2.57, -0.74], "Ga3": [1.64, -3.08, 1.06], "O191": [1.92, -0.9, 3.63], "O121": [3.12, 2.81, 0.83], "O132": [-0.5, 3.84, 2.06], "In26": [3.71, -0.97, 2.37], "Ga19": [2.26, 2.2, 2.95], "O95": [3.49, -3.07, 1.78], "O76": [1.62, 1.78, 4.64], "In29": [4.93, 1.63, 1.1], "O251": [3.85, 1.18, 2.89], "Zn41": [2.97, 0.75, 5.41], "O104": [2.4, 4.02, 3.12], "O227": [-5.45, -1.14, 3.43], "In21": [-5.0, 0.86, 4.36], "Zn51": [4.21, -4.2, 3.54], "In33": [-5.29, 4.1, 3.22], "Zn60": [-3.32, 3.13, 5.8], "O213": [-5.55, 2.91, 4.83], "O136": [0.73, 3.16, 7.88], "Hf171": [-1.3, 2.14, 8.55], "Hf146": [3.25, 1.45, 8.65], "Hf170": [-3.61, 4.56, 8.41], "O232": [-1.57, 5.38, 10.49]}}, "other_routes_in_r²SCAN": ["Its top lies 0.09 eV over the given one's."], "run_times": ["r²SCAN relaxation in our DFT code (260 atoms): 120 s on 16 vCPUs (AMD EPYC).", "r²SCAN single point with a search for lower states in our DFT code, 4 runs (260 to 261 atoms): 162 to 199 s each on 32 vCPUs (AMD EPYC).", "sketches of the reaction's routes from a model of springs: 3 s on 2 vCPUs (AMD EPYC).", "searches for saddles and their ends with a learned potential, and not DFT (261 atoms): 22 s on one shared H100.", "r²SCAN single point in our DFT code, 2 runs (261 atoms): 71 to 81 s each on 16 vCPUs (AMD EPYC).", "r²SCAN relaxation of a reaction's end in our DFT code, 4 runs (261 atoms): 156 to 233 s each on 16 vCPUs (AMD EPYC).", "r²SCAN elastic band in our DFT code, 2 runs (261 atoms): 478 to 531 s each on 32 vCPUs (AMD EPYC).", "HSE06 relaxation in our DFT code (260 atoms): 395 s on 32 vCPUs (AMD EPYC).", "HSE06 single point with a search for lower states in our DFT code, 3 runs (260 to 261 atoms): 62 to 70 s each on one H100.", "HSE06 relaxation of a reaction's end in our DFT code (261 atoms): 35 s on one H100.", "HSE06 relaxation of a reaction's end in our DFT code (261 atoms): 25 s on one H200.", "HSE06 elastic band in our DFT code (261 atoms): 140 s on one H200.", "HSE06 single point with a search for lower states in our DFT code (261 atoms): 59 s on one H200.", "HISS single point with a search for lower states in our DFT code, 3 runs (260 to 261 atoms): 78 to 98 s each on one H200.", "HISS single point with a search for lower states in our DFT code (261 atoms): 89 s on one H100.", "r²SCAN displacements of hydrogen in our DFT code, 3 runs (261 atoms): 233 to 346 s each on 16 vCPUs (AMD EPYC, Intel Xeon)."]}